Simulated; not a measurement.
{"formula": "Sn2P2Se6", "space_group": "P2_1/c", "property": "an insulator's quasiparticle gap, as photoemission measures it", "method": {"name": "G₀W₀, starting from the crystal as relaxed in r²SCAN+rVV10", "program": "dft", "settings": {"start": "r²SCAN"}, "as_run": ["G₀W₀ from r²SCAN, by the DFT code, on the structure that r²SCAN+rVV10 relaxed in the DFT code, with the screening's full dependence on frequency and without spin–orbit coupling or phonons."], "by_quantity": ["band gap, least direct gap: G₀W₀ from r²SCAN"], "in_general": "One step of many-body perturbation theory corrects a starting functional's band edges for screened exchange and correlation. Excitons, phonons and spin–orbit coupling, which usually lower absorption edges, are left out. Started from r²SCAN it averaged 0.1 eV above 24 simple solids' measured gaps, and started from HSE06 0.3, scattering by 0.2. From r²SCAN, shallow filled d levels left gaps too narrow, by 1.4 eV in CuCl and 0.5 in ZnO, probably partly because our basis is incomplete. The DFT code calculates the quasiparticle levels. Our own scripts extrapolate them in plane waves and k-points, interpolate the corrections onto the crystal's denser bands, and for heavy atoms may estimate spin–orbit coupling from its effect in r²SCAN."}, "notes": ["G₀W₀ from r²SCAN, by the DFT code, on the structure that r²SCAN+rVV10 relaxed in the DFT code, with the screening's full dependence on frequency and without spin–orbit coupling or phonons."], "caution": "Some of these results are doubtful; see the notes after them.", "structure": {"cell": {"a": 6.852, "b": 7.673, "c": 11.909, "beta": 124.36}, "sites": [["Sn", "4e", 0.2482, 0.128, 0.2891], ["P", "4e", 0.1224, 0.6062, 0.0673], ["Se", "4e", 0.1048, 0.1881, 0.9412], ["Se", "4e", 0.2912, 0.6985, 0.9646], ["Se", "4e", 0.3783, 0.0065, 0.7669]], "relaxed_in": "r²SCAN+rVV10", "starting_structure": "a measured one from the Crystallography Open Database"}, "values": {"band_gap_by_G₀W₀_from_r²SCAN_in_eV": 1.98, "least_direct_gap_by_G₀W₀_from_r²SCAN_in_eV": 2.12, "excess_of_the_least_direct_gap_over_the_band_gap_by_G₀W₀_from_r²SCAN_in_eV": 0.14}, "notes_on_the_results": {"notes": ["Band gap by G₀W₀: 1.98 eV, indirect, from a point near k = (0, 0.3, 0) to a point near k = (0.42, 0.03, −0.76). The least direct gap is 2.12 eV, at a point near k = (0.43, 0.02, −0.7). Here k is in the reciprocal axes of the conventional cell.", "In r²SCAN without rVV10, G₀W₀'s two edge states lie 1.38 eV apart. With bare exact exchange in place of r²SCAN's exchange and correlation they would lie 6.2 eV apart, so screening takes back 4.2 eV. The quasiparticles' weights Z are 0.77 at the top and 0.78 at the bottom.", "Convergence: 16 k-points, with the screening and the empty bands cut off at 100 eV, give an unconverged 1.80 eV. Extrapolating the mesh, from 4 and 16 points, changes that by 0.00 eV. Extrapolating the basis, by runs with harder PAW files and cutoffs of up to 260 eV on a coarser mesh, and by a remainder that is fitted to higher cutoffs in small cells, changes it by +0.18 eV. An edge lies between the mesh's points, where the correction is interpolated. The numerical error is about ±0.06 eV, mostly from the basis.", "Spin–orbit coupling narrows r²SCAN's gap by 0.03 eV, and with its effect on each edge G₀W₀ would give about 1.95 eV."], "on_the_method": {"caveats": ["An edge lies between the mesh's points, where the correction is interpolated. The numerical error is about ±0.06 eV, mostly from the basis."], "uncertainty_of_the_calculation": {"band gap": "0.06 eV"}}}, "run_times": {"this_calculation": ["G₀W₀@r²SCAN quasiparticle energies with their ground state, 3 runs (20 atoms): from 54 s (2 k-points, 1,308 bands, 100 eV screening cutoff) to 88 s (4 k-points, 1,308 bands, 100 eV screening cutoff) on 4 vCPUs (AMD EPYC), summing to 3.7 min.", "G₀W₀@r²SCAN quasiparticle energies with their ground state, 2 runs (20 atoms): 49 s (16 k-points, 1,308 bands, 100 eV screening cutoff) and 2.5 min (2 k-points, 5,070 bands, 260 eV screening cutoff) on 60 vCPUs (AMD EPYC).", "G₀W₀@r²SCAN quasiparticle energies with their ground state (20 atoms, 2 k-points, 2,637 bands, 165 eV screening cutoff): 36 s on 16 vCPUs (AMD EPYC).", "r²SCAN+rVV10 single point with band energies, 2 runs (20 atoms, 24 k-points): 14 s (bands at 2 k-points) and 16 s (bands at 4 k-points) on 4 vCPUs (AMD EPYC).", "r²SCAN single point (20 atoms, 24 k-points): 20 s on 4 vCPUs (AMD EPYC).", "r²SCAN single point (20 atoms, 72 k-points): 13 s on 16 vCPUs (AMD EPYC).", "r²SCAN single point with band energies, 3 runs (20 atoms, 24 k-points): from 14 s (bands at 44 k-points) to 22 s (bands at 71 k-points) on 16 vCPUs (AMD EPYC), summing to 52 s.", "r²SCAN single point with band energies (20 atoms, 24 k-points, bands at 4 k-points): 14 s on 4 vCPUs (AMD EPYC).", "r²SCAN+SOC single point with band energies (20 atoms, 24 k-points, with a search for the band edges over many further k-points): 31 s on 16 vCPUs (AMD EPYC).", "Together these used 4.2 vCPU-hours."]}}